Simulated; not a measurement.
{"formula": "Rh5AgGa4", "space_group": "P4/mmm", "property": "electric field gradients and quadrupole couplings", "method": {"name": "r²SCAN", "program": "dft", "known_error": "In our tests on 74 crystals, 83 quadrupole couplings of various elements lay typically 10% from the measured ones, and within 25% four times in five, though small ones can be far off."}, "notes": ["The gradients are for atoms at rest. Vzz is the tensor's principal value of largest size. A coupling is the size of eQVzz/h, for the isotope's tabulated quadrupole moment Q (Stone, IAEA, INDC(NDS)-0833, 2021). A site's number counts its element's sites in the structure's order."], "caution": "Some of these results are doubtful; see the notes after them.", "values": {"sites": {"Rh1": {"Vzz_1e21_V_per_m2": -1.45, "asymmetry": 0.0}, "Rh2": {"Vzz_1e21_V_per_m2": -0.96, "asymmetry": 0.0}, "Rh3": {"Vzz_1e21_V_per_m2": 1.41, "asymmetry": 0.0}, "Ag": {"Vzz_1e21_V_per_m2": 1.39, "asymmetry": 0.0}, "Ga1": {"Vzz_1e21_V_per_m2": 0.07, "asymmetry": 0.0, "Vzz_axis": "along c", "isotope": "69Ga", "quadrupole_coupling_size_MHz": 0.284, "highest_NQR_line_MHz": 0.142}, "Ga2": {"Vzz_1e21_V_per_m2": 0.63, "asymmetry": 0.0, "Vzz_axis": "along c", "isotope": "69Ga", "quadrupole_coupling_size_MHz": 2.59, "highest_NQR_line_MHz": 1.3}}}, "structure": {"cell": {"a": 2.996, "c": 15.552}, "sites": [["Rh", "1a", 0, 0, 0], ["Rh", "2g", 0, 0, 0.1906], ["Rh", "2g", 0, 0, 0.3792], ["Ag", "1d", 0.5, 0.5, 0.5], ["Ga", "2h", 0.5, 0.5, 0.0978], ["Ga", "2h", 0.5, 0.5, 0.2943]], "relaxed_in": "r²SCAN", "starting_structure": "a calculated one from the Alexandria database"}, "ground_state": {"method": "r²SCAN", "program": "dft", "energy_above_hull_meV_per_atom": 2, "magnetic_order": "none"}, "notes_on_the_results": {"notes": ["At Ga1, a coarser mesh of k-points changes the gradient by 13%.", "By Löwdin's projections, Ga1's p orbital along the axis of Vzz holds 0.72 electrons, and the two across it 0.72 each on average; Ga2's p orbital along the axis of Vzz holds 0.76 electrons, and the two across it 0.71 each on average. These counts move charge from anions to cations, so they compare only between sites with like neighbours, and to about 0.03 electron. In our tests an imbalance of under 0.2 electron followed the gradient poorly.", "At Rh1, Rh2, Rh3 and Ag, a coarser mesh of k-points may change the gradient by up to a quarter, or by 0.04 × 10²¹ V/m² where it is small."]}, "run_times": {"this_property": ["r²SCAN single point with electric field gradients (10 atoms, 2,888 k-points): 20 s on 16 vCPUs (AMD EPYC).", "r²SCAN single point with electric field gradients (10 atoms, 1,350 k-points): 33 s on 4 vCPUs (AMD EPYC).", "r²SCAN single point (10 atoms, 676 k-points): 29 s on 4 vCPUs (AMD EPYC).", "Together these used 9.5 vCPU-minutes."]}}